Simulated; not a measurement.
{"formula": "CaEuCd2Pb2", "space_group": "P3m1", "property": "magnetic ground state among collinear orders", "method": {"name": "r²SCAN", "program": "dft", "known_error": "On compounds whose moments are Eu's in our tests, it told rightly whether a magnet has a net moment or is an antiferromagnet in 40 of 65, gave a net moment to 25 of the 51 antiferromagnets, and gave moments to all 6 that have no magnetic order. Its competing phases and elements may have used any of our builds. Put on one zero, their energies agreed within 0.13 meV per atom in nine of ten, but about one magnetic run in fifty ended in another state."}, "notes": ["The moments are spins alone, and a site's is that within a sphere whose radius is about 0.4 of its atom's shortest bond.", "The values with spin–orbit coupling rest on a further run, with no atom moved and the spins started along c. All the others leave it out.", "r²SCAN puts Eu's filled 4f levels too high, which narrows the gap of a compound of divalent Eu or closes it, and its volume can be 5% too small.", "r²SCAN can choose the wrong magnetic order in a metal."], "caution": "Some of these results are doubtful; see the notes after them.", "structure": {"cell": {"a": 4.977, "c": 7.958}, "sites": [["Ca", "1a", 0, 0, 0], ["Eu", "1a", 0, 0, 0.4992], ["Cd", "1b", "1/3", "2/3", 0.1934], ["Cd", "1c", "2/3", "1/3", 0.7021], ["Pb", "1b", "1/3", "2/3", 0.7967], ["Pb", "1c", "2/3", "1/3", 0.2918]], "relaxed_in": "r²SCAN", "starting_structure": "a calculated one from the Open Quantum Materials Database"}, "values": {"magnetic_order": "antiferromagnetic", "kind_of_order_is_decided_in_this_method": false, "net_moment_μB_per_formula_unit": 0.0, "site_moments_μB": {"Eu": [6.92, -6.92]}, "with_spin_orbit": {"sizes_of_spin_moments_μB": {"Eu": 6.89}}, "without_it_on_the_same_k_points": {"sizes_of_spin_moments_μB": {"Eu": 6.92}}, "list_of_orders": [{"order": "the ground state's order (spins opposed in none of the Eu–Eu pairs at 4.98 Å and all at 7.96 Å)", "energy_meV_per_magnetic_atom": -3.0}, {"order": "spins opposed in 2/3 of the Eu–Eu pairs at 4.98 Å and none at 7.96 Å", "energy_meV_per_magnetic_atom": -1.9}, {"order": "parallel spins", "energy_meV_per_magnetic_atom": 0}, {"order": "spins opposed in 2/3 of the Eu–Eu pairs at 4.98 Å and all at 7.96 Å", "energy_meV_per_magnetic_atom": 1.6}]}, "ground_state": {"method": "r²SCAN", "program": "dft", "energy_above_hull_meV_per_atom": 0}, "notes_on_the_results": {"notes": ["By their coarse meshes of k-points, the list's energies can be several meV off.", "The magnetic order is undecided, since the lowest states are too close to rank with confidence. One of them has a net moment of 7.0 μB per formula unit, and the values are for another. Spins are parallel out to 4.98 Å, and opposed in all of the Eu–Eu pairs at 7.96 Å and in none at 8.62 Å. The spins form alternating (001) layers, 8.0 Å apart.", "This is the lowest state found from four collinear starts. The list's distances and energies, per Eu, are from rougher runs with fewer k-points, on the structure relaxed from parallel spins. With the full k-points, and relaxed only where that promised a gain, this state lies 2.3 meV per Eu below parallel spins. Relaxing this order promised next to no gain, so its structure is the one to which the parallel start relaxed."]}}